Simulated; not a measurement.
{"formula": "Li2CO3", "space_group": "C2/c", "property": "the electronic and static permittivities, Born charges and optical vibrations at Γ", "method": {"name": "the dielectric response, starting from the crystal as relaxed in r²SCAN+D3", "program": "our DFT code", "run_in": "r²SCAN+D3", "as_run": ["Our DFT code calculated the response to a field and the vibrations at Γ by perturbation theory in r²SCAN+D3, for the relaxed crystal."], "by_quantity": ["birefringence: r²SCAN+D3, of the electrons alone, at long wavelengths; in size", "refractive index: r²SCAN+D3, of the electrons alone, at long wavelengths"], "in_general": "Perturbation theory gives the electronic permittivity and, except in most magnets, the Born charges. Where it can't take the ground state's functional, another stands in. Harmonic vibrations give the ions' part. Against measurements, r²SCAN's electronic permittivity was typically 5% off (HSE06's 2%), at worst 31% high or 66% low, and the top frequency 3%. Across 120 crystals, r²SCAN's static permittivity was typically 4% off below 20, and 21% above. Our DFT code gives the electrons' response and force constants. A repeat uses VASP. Our own scripts take slopes where runs give only forces or Berry phases, impose symmetry and sum rules, find the modes, and apply Gonze and Lee's formulas."}, "notes": ["Our DFT code calculated the response to a field and the vibrations at Γ by perturbation theory in r²SCAN+D3, for the relaxed crystal."], "structure": {"cell": {"a": 8.314, "b": 4.955, "c": 6.04, "beta": 114.67}, "sites": [["Li", "8f", 0.1961, 0.0543, 0.3337], ["C", "4e", 0, 0.5673, 0.25], ["O", "4e", 0, 0.824, 0.25], ["O", "8f", 0.1468, 0.4362, 0.3121]], "relaxed_in": "r²SCAN+D3", "starting_structure": "a measured one from the Crystallography Open Database"}, "values": {"electronic_permittivity": 2.36, "static_permittivity": 5.3, "refractive_index": 1.535, "birefringence": 0.14, "lowest_optical_vibration_at_Γ_in_cm⁻¹": 98, "highest_vibration_at_Γ_without_the_longitudinal_shift_in_cm⁻¹": 1496, "highest_vibration_at_Γ_with_the_longitudinal_shift_in_cm⁻¹": 1632}, "notes_on_the_results": {"notes": ["Electronic permittivity ε∞, with the ions held: 2.50 along b, and from 2.07 to 2.50 in the plane of a and c, with a mean of 2.36. Well below the gap and above the vibrations, the mean gives a refractive index of 1.535, and the birefringence is 0.140.", "Born charges in e, as means over directions: Li +1.05, C +2.08 (principal values +0.49, +2.85 and +2.90), O1 −1.37 (principal values −2.27, −1.14 and −0.71), O2 −1.41 (principal values −2.32, −1.04 and −0.87).", "Static permittivity, with the ions free and the cell held: 4.76 along b, and from 4.84 to 6.21 in the plane of a and c, with a mean of 5.27. Of the 2.91 that the ions add to the mean, 0.66 comes from the vibration at 134 cm⁻¹ (kinetic energy 86% O and 13% Li), 0.63 from that at 369 cm⁻¹ (67% Li and 29% O) and 0.39 from that at 522 cm⁻¹ (82% Li and 15% O). The polar vibrations' mean frequency, weighted by what each adds and taken over inverse squares, is 247 cm⁻¹.", "Optical vibrations at Γ, without the longitudinal shift, run from 98 to 1496 cm⁻¹, and number 33. The lowest one's kinetic energy is 82% O and 11% C, and the highest one's 73% C and 27% O. With the field that a long polar wave brings, the highest frequency in any direction is 1632 cm⁻¹."]}, "run_times": {"this_calculation": ["Our DFT code, r²SCAN+D3 DFPT Γ-point phonons, permittivity and Born charges with their ground state (12 atoms, 72 k-points): 1.7 min on 16 vCPUs (Intel Xeon)."]}}